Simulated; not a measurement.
{"formula": "Sc4RhAl", "space_group": "F-43m", "property": "electric field gradients and quadrupole couplings", "method": {"name": "r²SCAN", "program": "dft", "known_error": "In our tests on 74 crystals, 83 quadrupole couplings of various elements lay typically 10% from the measured ones, and within 25% four times in five, though small ones can be far off."}, "notes": ["The gradients are for atoms at rest. Vzz is the tensor's principal value of largest size. A coupling is the size of eQVzz/h, for the isotope's tabulated quadrupole moment Q (Stone, IAEA, INDC(NDS)-0833, 2021). A site's number counts its element's sites in the structure's order."], "caution": "Some of these results are doubtful; see the notes after them.", "values": {"sites": {"Sc1": {"Vzz_1e21_V_per_m2": 0.0}, "Sc2": {"Vzz_1e21_V_per_m2": 0.74, "asymmetry": 0.64, "isotope": "45Sc", "quadrupole_coupling_size_MHz": 3.94, "highest_NQR_line_MHz": 0.807}, "Sc3": {"Vzz_1e21_V_per_m2": -3.45, "asymmetry": 0.32, "isotope": "45Sc", "quadrupole_coupling_size_MHz": 18.3, "highest_NQR_line_MHz": 3.89}, "Rh": {"Vzz_1e21_V_per_m2": 10.8, "asymmetry": 0.0}, "Al": {"Vzz_1e21_V_per_m2": 1.26, "asymmetry": 0.0, "Vzz_axis": "along ⟨111⟩", "isotope": "27Al", "quadrupole_coupling_size_MHz": 4.47, "highest_NQR_line_MHz": 1.34}}}, "structure": {"cell": {"a": 12.592}, "sites": [["Sc", "16e", 0.104, 0.104, 0.104], ["Sc", "24f", 0.3125, 0, 0], ["Sc", "24g", 0.5554, 0.25, 0.25], ["Rh", "16e", 0.8928, 0.8928, 0.8928], ["Al", "16e", 0.3303, 0.3303, 0.3303]], "relaxed_in": "r²SCAN", "starting_structure": "a calculated one from the Alexandria database"}, "ground_state": {"method": "r²SCAN", "program": "dft", "energy_above_hull_meV_per_atom": 0, "magnetic_order": "none"}, "notes_on_the_results": {"notes": ["Among the atoms of Al, Vzz lies along 4 different directions.", "By Löwdin's projections, Al's p orbital along the axis of Vzz holds 0.82 electrons, and the two across it 0.98 each on average. These counts move charge from anions to cations, so they compare only between sites with like neighbours, and to about 0.03 electron. In our tests an imbalance of under 0.2 electron followed the gradient poorly.", "At Sc1, Vzz is under 0.005 in size, and is counted as zero.", "At Sc2, Sc3 and Rh, a coarser mesh of k-points may change the gradient by up to a quarter, or by 0.04 × 10²¹ V/m² where it is small."]}, "run_times": {"this_property": ["r²SCAN single point with electric field gradients, 2 runs (24 atoms): 16 s (7×7×7 k-mesh) and 16 s (6×6×6 k-mesh) on 16 vCPUs (AMD EPYC).", "r²SCAN single point (24 atoms, 6×6×6 k-mesh): 16 s on 16 vCPUs (AMD EPYC).", "Together these used 13 vCPU-minutes."]}}